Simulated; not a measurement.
{"formula": "Al", "space_group": "Fm-3m", "property": "dilute substitutional solute", "of": {"solute": "V"}, "method": {"name": "r²SCAN supercell, relaxed in a fixed cell and corrected for its strain", "program": "dft", "known_error": "In pure non-magnetic metals, plain r²SCAN missed 22 measured heats of solution by 0.13 eV on average and up to 0.5, 32 changes of volume by 0.6 Å³ and up to 3.8, with transition metals' the worst, and 18 bindings with a vacancy by 0.07 eV and up to 0.2, and all three heats at saturation were 0.3 to 0.7 eV too high."}, "notes": ["One atom of V took the place of one of Al in a supercell of 48 atoms that repeats every 9.8 Å, and the atoms were relaxed in the fixed cell.", "No site between the atoms was calculated. Each relaxation kept its starting symmetry, so a lower form with less would have been missed. Zero-point motion and the entropy of vibrations are left out."], "caution": "The crystal's structure or ground state is in some doubt; see the notes after the results.", "values": {"replaces": "Al", "heat_of_solution_from_its_element_eV": -0.73, "heat_of_solution_at_saturation_eV": 0.62, "change_of_volume_Å3_per_solute_atom": -3.0, "solute_moment_μB": 1.6}, "structure": {"cell": {"a": 3.993}, "sites": [["Al", "4a", 0, 0, 0]], "relaxed_in": "r²SCAN", "starting_structure": "a measured one from the Crystallography Open Database"}, "ground_state": {"method": "r²SCAN", "program": "dft", "energy_above_hull_meV_per_atom": 0, "magnetic_order": "none"}, "notes_on_the_results": {"notes": ["Its heat of solution is −0.73 eV, counted from bcc V (space group Im-3m), so dissolving it gives off heat. At saturation the heat is 0.62 eV, with a chemical potential, counted from the element at 0 K, of −1.35 eV for V, in equilibrium with solid VAl₃ from the Materials Project. The higher that is, the less dissolves.", "Relaxing moves the nearest atoms: 12 Al by 0.05 Å inwards on average. By the cell's stress and the host's bulk modulus, each atom of V would shrink the crystal by 3.0 Å³, or 19% of a mean atom's volume. The V has a moment of 1.59 μB. A real solute's may fluctuate or be screened, which this calculation can't show, and its size and heat depend on it.", "The remaining notes are on the crystal's structure and ground state.", "Learned potentials relaxed some other structures of this formula and put them higher, and DFT didn't calculate them, so one may still be lower."]}, "run_times": {"this_property": ["Choice of a supercell: 5 s on 16 vCPUs (Intel Xeon).", "r²SCAN single point, 3 runs (1 atom, 10,080 k-points): 21 to 46 s each on 4 vCPUs (Intel Xeon), summing to 1.8 min.", "r²SCAN single point, 2 runs (48 atoms, spin-polarised): 15 s (3×3×3 k-mesh) and 2.1 min (210 k-points) on 16 vCPUs (AMD EPYC).", "r²SCAN relaxation in a fixed cell, 3 runs (48 atoms, 3×3×3 k-mesh): from 16 s (4 steps) to 27 s (spin-polarised, 3 steps) on 16 vCPUs (AMD EPYC), summing to 60 s.", "Together these used 63 vCPU-minutes.", "Its runs, timed or not, include those on the perfect crystal, but not any shared ones behind its elements' energies and its competing phases."]}}